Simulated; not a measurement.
{"material": "amorphous Al₄₆K₂₅Si₁₆Sr₁₃ oxide", "nominal_atomic_percent": {"Al": 20.31, "K": 11.04, "O": 55.85, "Si": 7.06, "Sr": 5.74}, "how_its_cells_were_made": "The learned potential PET-MAD-S 1.6 cooled 6 melts of about 101 atoms (starting temperature 3500 to 4200 K) at 77 to 91 K/ps, with its pressure corrected to DFT's, to 45% of their starting temperature, and then to 300 K in a few ps. VASP, in r²SCAN+rVV10 without spin, then relaxed each glass's atoms and volume at 0 K. Springs kept the hot anions from pairing. So fast a quench leaves more disorder than a real glass has, and the composition may really crystallise or unmix.", "cell": "Number 2 of 6. One cell's values scatter about the glass's.", "atoms_in_the_cell": {"Al": 21, "K": 11, "O": 57, "Si": 7, "Sr": 6}, "structure": {"method": "A learned potential's quench, last relaxed in r²SCAN+rVV10 by our DFT code.", "cubic_cell_side_angstrom": 11.508, "positions_angstrom": {"Al": [[7.53, 9.03, 4.65], [9.73, 9.58, 7.14], [10.97, 7.11, 0.32], [9.58, 5.51, 9.8], [3.31, 8.33, 0.46], [10.48, 0.59, 1.74], [5.07, 5.53, 7.12], [7.69, 10.6, 2.13], [5.82, 4.82, 3.26], [1.9, 5.43, 0.47], [7.78, 6.12, 5.15], [9.04, 0.33, 4.65], [6.41, 5.54, 10.07], [9.8, 3.17, 0.09], [5.19, 8.01, 2.91], [3.46, 5.92, 4.78], [5.09, 7.7, 9.69], [0.6, 4.86, 4.9], [2.2, 7.24, 2.91], [11.0, 4.99, 2.26], [7.77, 0.87, 0.16]], "K": [[7.26, 2.63, 9.06], [6.94, 11.08, 7.77], [4.31, 8.83, 6.34], [1.17, 2.56, 10.34], [4.57, 11.16, 10.26], [3.06, 10.69, 3.6], [10.52, 11.07, 10.1], [2.36, 2.66, 2.96], [1.87, 5.33, 8.42], [9.99, 3.14, 6.45], [0.89, 8.41, 9.24]], "O": [[7.98, 1.55, 5.24], [6.36, 7.11, 10.83], [10.31, 3.93, 10.11], [5.74, 4.18, 10.88], [10.8, 6.73, 2.05], [8.28, 10.46, 3.78], [7.38, 4.81, 4.1], [10.11, 10.98, 5.8], [4.07, 2.53, 9.68], [11.41, 10.37, 7.74], [6.69, 0.68, 1.63], [0.2, 5.7, 6.36], [6.15, 3.22, 2.46], [7.19, 0.04, 10.32], [5.26, 6.13, 8.78], [5.87, 9.01, 4.2], [9.62, 4.33, 1.4], [1.77, 5.93, 4.07], [9.06, 5.82, 6.32], [3.68, 7.46, 3.87], [7.91, 5.23, 9.28], [3.06, 4.3, 11.26], [5.82, 6.39, 2.52], [4.97, 1.2, 7.59], [9.08, 9.4, 8.74], [3.52, 7.97, 10.3], [4.94, 3.78, 7.39], [2.16, 9.7, 0.35], [10.5, 8.07, 6.47], [9.44, 6.76, 11.05], [4.58, 2.17, 0.63], [4.45, 8.89, 1.61], [4.41, 4.55, 4.25], [8.33, 7.51, 4.19], [10.4, 6.37, 8.49], [8.09, 9.32, 6.27], [7.42, 9.03, 1.59], [0.75, 6.28, 10.96], [10.75, 4.47, 3.92], [5.82, 8.97, 8.8], [3.56, 6.14, 6.49], [10.0, 1.05, 3.35], [11.2, 8.87, 0.33], [8.97, 11.33, 1.05], [1.33, 3.41, 5.48], [1.24, 8.67, 2.62], [1.02, 4.47, 1.61], [8.21, 2.48, 11.51], [1.05, 10.19, 5.25], [0.62, 1.13, 6.52], [10.85, 1.81, 0.55], [4.59, 1.18, 3.1], [6.37, 6.29, 6.21], [0.26, 10.94, 1.85], [2.68, 6.81, 1.28], [3.04, 1.39, 5.31], [2.54, 2.56, 7.66]], "Si": [[0.24, 11.05, 6.3], [0.84, 9.56, 1.26], [4.38, 3.39, 11.04], [10.42, 6.5, 6.89], [1.93, 2.08, 6.17], [5.47, 1.81, 1.98], [4.16, 2.49, 8.04]], "Sr": [[7.65, 7.51, 7.95], [5.4, 2.11, 5.21], [8.6, 3.04, 3.16], [8.09, 6.7, 1.7], [10.76, 8.74, 4.08], [7.77, 9.18, 10.71]]}}, "density": {"method": "The volume that VASP's r²SCAN+rVV10 gave after the learned potential's quench.", "known_error": "It was 4% from the measured density (root mean square) in 45 oxide glasses and dense films.", "g_per_cm3": 2.87}, "thermal_conductivity": {"method": "Calculated by the harmonic theory of Allen and Feldman, in r²SCAN+rVV10 without spin, by our plane-wave PAW DFT code. That relaxed the cell's atoms again at its volume, to 0.003 eV/Å, and found its force constants by perturbation theory, at 500 eV and Γ. They were interpolated to 4×4×4 wavevectors, with the long-ranged forces of the Born charges. A mode's diffusivity sums its couplings to the others by the heat flux, and we gave that sum's delta function a Gaussian's standard deviation of 1.1 meV, which is four spacings of the lower half of the modes. The modes have Bose–Einstein statistics, and the structure is frozen at every temperature. Anharmonicity, the long free paths of sound waves, any electrons' heat and a film's interfaces are left out.", "known_error": "It usually reads low, and it failed its check on films. For about 55 bulk oxide glasses at room temperature, it gave a median 0.8 of the measured value, and 0.65 to 1.1 for eight in ten. About a quarter of those were measured as diffusivities, which we multiplied by our own heat capacities. For 19 oxide and nitride films the median was 0.8 too, but that range was 0.5 to 1.6, and it predicted the changes between one laboratory's films no better than assuming none. In–Zn and In–Ga–Zn oxides read 0.45 to 0.75, and no oxide of Hf or Zr could be checked. Other temperatures are nearly unchecked, and the cold values can be much lower still, as Si₃N₄'s was at 100 K.", "at_300_k_w_per_m_k": 0.725, "along_x_y_and_z_at_300_k_w_per_m_k": [0.759, 0.694, 0.721], "by_temperature_w_per_m_k": {"100 K": 0.395, "150 K": 0.528, "200 K": 0.618, "250 K": 0.68, "300 K": 0.725, "400 K": 0.782, "500 K": 0.815, "600 K": 0.836}}, "dielectric_response": {"method": "Perturbation theory in r²SCAN+rVV10 by our DFT code, on a shifted 2×2×2 mesh, with the ions' part from the harmonic modes at Γ. One soft mode can dominate that part in a cell.", "known_error": "These weren't themselves checked against measurements. In 356 oxide cells both constants were a median 2% above those of a method in VASP, whose static constant erred by about 25% against measured oxides. That one was 1.6 to 1.8 times too high for five of nine films with much La or Zr, and only 0.4 to 0.6 of the four highest measured constants, those of Nb₂O₅, SrTa₂O₆, LaLuO₃ and a bismuth borate.", "electronic_dielectric_constant": 2.51, "static_dielectric_constant": 8.82, "mean_born_charges_e": {"Al": 2.46, "K": 1.19, "O": -1.75, "Si": 3.03, "Sr": 2.34}}, "run_times": ["r²SCAN+rVV10 relaxation, perturbation theory with a field and Allen–Feldman sums in our DFT code (102 atoms): 483 s on 16 vCPUs (AMD EPYC)."]}